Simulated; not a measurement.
{"formula": "HfRhBi", "space_group": "F-43m", "property": "core-level binding energy in X-ray photoemission", "of": {"line": "Bi 4f7/2"}, "method": {"name": "HSE06 without the valence electrons' spin–orbit coupling, with a core electron taken out of one atom in a supercell of 24 atoms, and the valence electrons relaxed (ΔSCF)", "program": "dft", "known_error": "In our tests without moments, this calculation in HSE06 put 15 measured lines of elements past Ti too low by 0.4 to 2.8 eV, so only differences between one element's crystals should be set against measurements."}, "notes": ["The hole leaves the supercell charged. The DFT code adds 0.14 eV for its periodic images, with the electrons' permittivity of 18.5 that it gives in r²SCAN.", "Counted from the valence band's top, an energy tells as much of that top as of the atom's charge, and a spectrum that is counted from the Fermi level would lie higher.", "If the valence band's top is mainly of the p states of Bi, spin–orbit coupling would raise it, and the energy with it, by tenths of an eV.", "The energies are the calculation's own, with no measured line to set their scale. In the supercell, the DFT code's search for a lower state of the electrons was off. Satellites, vibrations and surfaces are left out.", "The remaining notes are on the crystal's structure and ground state.", "The ground state's two gaps alone don't show whether spin–orbit coupling has inverted the bands.", "Without spin–orbit coupling, the gap in r²SCAN of a compound of Pb, Bi or Po can be far wider than the real one, as it is in PbTe and Bi₂Te₃."], "structure": {"cell": {"a": 6.379}, "sites": [["Hf", "4a", 0, 0, 0], ["Rh", "4c", 0.25, 0.25, 0.25], ["Bi", "4b", 0.5, 0.5, 0.5]], "relaxed_in": "r²SCAN", "starting_structure": "a calculated one, made by putting other elements into a structure from the Materials Project or the Crystallography Open Database and relaxing it with the learned potential PET-OMat"}, "values": {"binding_energy_from_the_valence_band_top_eV": 155.58, "counted_from": "the valence band's top"}, "ground_state": {"method": "r²SCAN", "program": "dft", "energy_above_hull_meV_per_atom": 0, "magnetic_order": "none"}, "notes_on_the_results": {"notes": ["The same calculation in plain r²SCAN gives 156.98 eV. Part of that difference is the core's own, and alike in all of the element's crystals."]}, "run_times": {"this_property": ["HSE06 single point (3 atoms, 128 k-points): 8 s on 16 vCPUs (AMD EPYC).", "r²SCAN DFPT permittivity and Born charges with their ground state (3 atoms, 8×8×8 k-mesh, 12×12×12 k-mesh for the density and further k-points of its own for the field's response): 39 s on 4 vCPUs (AMD EPYC).", "pydefect, image-charge correction: 2 s on 4 vCPUs (AMD EPYC).", "HSE06 ΔSCF core-level binding energy from a ground state and a spin-polarised core-hole run (24 atoms, 16 k-points): 6.8 min on 16 vCPUs (AMD EPYC).", "r²SCAN single point (3 atoms, 128 k-points): 6 s on 4 vCPUs (AMD EPYC).", "r²SCAN ΔSCF core-level binding energy from a ground state and a spin-polarised core-hole run (24 atoms, 16 k-points): 43 s on 16 vCPUs (AMD EPYC).", "Together these used 2.1 vCPU-hours."]}}